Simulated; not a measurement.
{"formula": "Y2Rh3Ga5", "space_group": "Ibam", "property": "relaxed structure and formation energy", "method": {"name": "r²SCAN", "program": "dft", "known_error": "On alloys and other crystals with few anions or none in our tests, it missed measured formation enthalpies by 0.05 eV per atom and volumes by 1.5% on average. Its competing phases and elements may have used any of our builds. Put on one zero, their energies agreed within 0.13 meV per atom in nine of ten, but about one magnetic run in fifty ended in another state."}, "notes": ["A learned potential took the relaxation's first steps, and DFT finished it. No distortion of lower symmetry was looked for, except any that an order of spins or orbitals brings, so the crystal may be unstable against one.", "The hull is built from a list of measured and predicted phases of these elements, in the same method. Most of those were relaxed by a learned potential and then loosely by DFT, which in a few left the potential's cell as it was.", "In our tests the cohesive energies of 22 transition metals missed by 0.4 eV per atom on average, and a compound carries its elements' errors in proportion.", "The states at the Fermi level are averaged over about 0.1 eV.", "A label such as Rh1 counts that element's sites, in the structure's order.", "The formation energy is relative to hcp Y (ferromagnetic in r²SCAN, unlike the real metal; the moments lower that metal by about 40 meV per Y atom), fcc Rh and α-Ga.", "Our list of phases has no other structure of this formula, so none was compared."], "values": {"formation_energy_eV_per_atom": -0.876, "energy_above_hull_meV_per_atom": 0, "cohesive_energy_eV_per_atom": 4.75, "band_gap_eV": 0.0, "states_at_fermi_level_per_eV_per_atom": 0.37, "unenhanced_sommerfeld_coefficient_mJ_per_K2_per_mol_of_atoms": 0.88, "density_g_per_cm3": 7.87, "volume_Å3_per_atom": 17.63, "magnetic_order": "none", "dimensions_of_bonding": 3, "is_polar": false, "nearest_neighbours_Å": {"Rh–Ga": 2.44, "Y–Ga": 3.05}, "neighbours": {"Y": "10 Ga at 3.05 to 3.49 Å and 4 Rh (1 at 3.09, 2 at 3.14 and 1 at 3.24 Å)", "Rh1": "6 Ga (4 at 2.50 and 2 at 2.59 Å) and 2 Rh at 2.82 Å", "Rh2": "5 Ga (1 at 2.44, 2 at 2.50 and 2 at 2.52 Å) and 4 Y (1 at 3.09, 2 at 3.14 and 1 at 3.24 Å)", "Ga1": "4 Rh at 2.52 Å, 2 Ga at 2.82 Å and 4 Y at 3.18 Å", "Ga2": "3 Rh (2 at 2.50 and 1 at 2.59 Å), 4 Ga (2 at 2.67 and 2 at 2.82 Å) and 4 Y (2 at 3.14 and 2 at 3.30 Å)", "Ga3": "3 Rh (1 at 2.44 and 2 at 2.50 Å), 2 Ga at 2.67 Å and 4 Y (2 at 3.05, 1 at 3.06 and 1 at 3.49 Å)"}, "lowest_mixture_of_other_formulas": [{"formula": "Y2Rh3Ga9", "space_group": "Cmcm", "share_of_atoms": 0.467, "formation_energy_eV_per_atom": -0.766, "structure_is_from": "the Materials Project"}, {"formula": "YRh2Ga2", "space_group": "I4/mmm", "share_of_atoms": 0.333, "formation_energy_eV_per_atom": -0.882, "structure_is_from": "Alexandria"}, {"formula": "YRhGa", "space_group": "Pnma", "share_of_atoms": 0.2, "formation_energy_eV_per_atom": -0.943, "structure_is_from": "the Materials Project"}], "energy_above_that_mixture_meV_per_atom": -36}, "structure": {"cell": {"a": 9.813, "b": 12.727, "c": 5.647}, "sites": [["Y", "8j", 0.227, 0.3601, 0], ["Rh", "4a", 0, 0, 0.25], ["Rh", "8j", 0.0879, 0.6491, 0], ["Ga", "4b", 0.5, 0, 0.25], ["Ga", "8g", 0, 0.2037, 0.25], ["Ga", "8j", 0.1758, 0.0887, 0]], "relaxed_in": "r²SCAN", "before_relaxation": {"source": "a calculated one from the Open Quantum Materials Database", "space_group": "Ibam", "cell": {"a": 9.877, "b": 12.854, "c": 5.671}, "sites": [["Y", "8j", 0.2264, 0.3585, 0], ["Rh", "4a", 0, 0, 0.25], ["Rh", "8j", 0.0865, 0.6504, 0], ["Ga", "4b", 0.5, 0, 0.25], ["Ga", "8g", 0, 0.202, 0.25], ["Ga", "8j", 0.1787, 0.0867, 0]]}}, "notes_on_the_results": {"notes": ["The relaxed crystal is itself among the listed phases, one from OQMD.", "No lower state came from starting with parallel or opposed spins."]}, "run_times": {"relaxation_and_ground_state": ["The learned potential PET-MAD, first guess at the structure, which DFT may not use (20 atoms): 16 s on 4 vCPUs (AMD EPYC).", "r²SCAN single point, 2 runs (20 atoms): 24 s (32 k-points, spin-polarised) and 24 s (128 k-points, light settings) on 4 vCPUs (AMD EPYC).", "r²SCAN single point, 9 runs: from 13 s (20 atoms, 128 k-points, spin-polarised, light settings) to 78 s (40 atoms, 64 k-points, spin-polarised, light settings) on 16 vCPUs (AMD EPYC), summing to 3.8 min.", "r²SCAN relaxation (20 atoms, 135 k-points, 6 steps): 17 s on 16 vCPUs (AMD EPYC).", "r²SCAN single point with band energies (20 atoms, 135 k-points, bands at 122 k-points): 28 s on 16 vCPUs (AMD EPYC).", "Together these used 76 vCPU-minutes."]}}